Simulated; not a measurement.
{"formula": "Pr11Ni4In9", "space_group": "Cmmm", "property": "surface energy and work function", "of": {"face": "(1 1 0)", "termination": "half a plane of Pr, with PrIn at 0.99 Å beneath it as cut"}, "method": {"name": "r²SCAN on a slab", "program": "our DFT code", "known_error": "In our r²SCAN tests, work functions were 0.2 eV too low on average and up to 0.7 (37 faces of 16 crystals), and five elements' mean surface energies within 21% of measurement; compounds' are untested."}, "notes": ["The surface stress is rough: in our test on one face of a metal, it went from 0.8 to 1.9 N/m with the mesh and the thickness.", "The cut leaves half of one plane on each side, and a face that ends in a whole plane can have very different values.", "The cut breaks 23.5 Pr–In (3.33 to 3.61 Å) and 7.8 Pr–Pr (3.60 to 3.69 Å) bonds per nm², for the two new faces together.", "The slab is bare and stoichiometric. A learned potential (PET-OMat) chose its cut and starting positions, from which r²SCAN relaxed it. A reconstruction may have been missed, and no other thickness was tried.", "The remaining notes are on the crystal's structure and ground state.", "Pr is calculated as trivalent, with its 4f electrons held in the core, so their moment and levels are left out. Its PAW file is pslibrary's, regenerated with an added f projector that was set by agreement with VASP."], "structure": {"cell": {"a": 14.902, "b": 22.326, "c": 3.799}, "sites": [["Pr", "2a", 0, 0, 0], ["Pr", "4g", 0.3134, 0, 0], ["Pr", "4i", 0, 0.1625, 0], ["Pr", "4i", 0, 0.3748, 0], ["Pr", "8p", 0.2473, 0.1694, 0], ["Ni", "8q", 0.1538, 0.3984, 0.5], ["In", "2c", 0.5, 0, 0.5], ["In", "8q", 0.1015, 0.2659, 0.5], ["In", "8q", 0.1515, 0.0692, 0.5]], "relaxed_in": "r²SCAN", "starting_structure": "a calculated one from the Materials Project", "slab": {"atoms": 48, "thickness_A": 12.4, "surface_cell": {"a": 3.8, "b": 26.84, "gamma": 90.0}}}, "values": {"surface_energy_J_per_m2": 0.93, "work_function_eV": 3.04, "tensile_surface_stress_averaged_over_directions_N_per_m": 0.8, "outer_atoms_move_out_from_slab_middle_A": {"Pr": -0.1}}, "ground_state": {"method": "r²SCAN", "program": "our DFT code", "energy_above_hull_meV_per_atom": 0, "magnetic_order_without_4f_moments": "none"}, "notes_on_the_results": {"notes": ["Another cut of this face gives 0.93 J/m², as the mean of its two sides."]}, "run_times": {"this_property": ["The learned potential PET-OMat, first guess at the structure, which DFT may not use (24 atoms): 8 s on 4 vCPUs (AMD EPYC).", "The learned potential PET-OMat, screening and relaxations of candidate slabs, 3 runs (at most 112 atoms): from 47 s (1 face) to 5.2 min (12 faces) on 16 vCPUs, summing to 7.1 min.", "Our DFT code, r²SCAN relaxation in a fixed cell, 5 runs (cell with vacuum): from 47 s (24 atoms, 30 k-points, 5 steps) to 3.9 min (48 atoms, 20 k-points, 5 steps) on 16 vCPUs (Intel Xeon), summing to 10 min.", "Our DFT code, r²SCAN single point, 9 runs: from 52 s (24 atoms, 60 k-points, cell with vacuum) to 2.5 min (48 atoms, 270 k-points) on 16 vCPUs (Intel Xeon), summing to 14 min.", "Together these used 8.4 vCPU-hours.", "These runs were for 5 cuts of its faces together."]}}